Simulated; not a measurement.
{"formula": "BiSbO3", "space_group": "Pnnm", "property": "Seebeck coefficient against doping and temperature", "of": {"carriers": "holes"}, "method": {"name": "Boltzmann equation at a constant relaxation time, on HSE06's bands with spin–orbit coupling, as our own script fitted them to its levels and r²SCAN's", "program": "The DFT code and BoltzTraP2 26.3.1", "known_error": "In our only tests with gaps over 1 eV in r²SCAN, on three oxides and TiCoSb, whose gaps reach 2.2 eV, it fell short of all 14 measured coefficients, typically by a third. Our checks add no k-points between the lines that a note describes, so a value can occasionally be off by several times what they show, above all where many bands cross near an edge, as in a supercell."}, "notes": ["Each mass is that of one parabolic band with as many holes and the same conductivity or Seebeck coefficient.", "While one sign of carrier conducts, the coefficient depends on how the relaxation time changes with energy, and not on its length. The second set of values has scattering in proportion to the density of states, which in doped crystals missed measurements by more, nearly always falling short, and sometimes had the wrong sign.", "Doping only moves the Fermi level in the static crystal's bands, which is crude at 10²¹ per cm³. Phonon drag and polarons are left out, and whether the crystal can be so doped or so heated isn't calculated.", "The remaining notes are on the crystal's structure and ground state.", "Without spin–orbit coupling, a wide gap in r²SCAN+rVV10 of an oxide of Bi is typically within about 10% of the measured edge of absorption.", "With spin–orbit coupling a gap in r²SCAN+rVV10 is usually too narrow, so it needn't be nearer the real one than the gap without."], "caution": "Some of these results are doubtful; see the notes after them.", "values": {"net_doping_per_cm3": [1e+18, 1e+19, 1e+20, 1e+21], "seebeck_coefficient_microvolt_per_K": {"300 K": [698, 500, 304, 126], "600 K": [785, 587, 390, 199], "900 K": [826, 628, 429, 234]}, "seebeck_coefficient_with_scattering_by_density_of_states_microvolt_per_K": {"300 K": [644, 446, 250, 78], "600 K": [738, 540, 343, 157], "900 K": [795, 597, 399, 208]}, "seebeck_coefficient_by_axis_microvolt_per_K": {"a": {"300 K": [699, 501, 304, 122], "600 K": [778, 580, 382, 190], "900 K": [817, 619, 420, 224]}, "b": {"300 K": [null, null, null, 186], "600 K": [820, 622, 423, 224], "900 K": [842, 644, 445, 245]}, "c": {"300 K": [697, 499, 303, 125], "600 K": [785, 587, 390, 199], "900 K": [826, 628, 430, 234]}}, "conductivity_over_relaxation_time_1e18_per_ohm_m_s": {"300 K": [0.02, 0.2, 1.9, 16], "600 K": [0.014, 0.14, 1.4, 13], "900 K": [0.012, 0.12, 1.2, 11]}, "conductivity_over_relaxation_time_by_axis_1e18_per_ohm_m_s": {"a": {"300 K": [0.007, 0.07, 0.69, 5.8], "600 K": [0.005, 0.05, 0.49, 4.4], "900 K": [0.0039, 0.039, 0.38, 3.6]}, "b": {"300 K": [null, null, null, 1.0], "600 K": [0.001, 0.01, 0.1, 1.0], "900 K": [0.00092, 0.0092, 0.092, 0.9]}, "c": {"300 K": [0.051, 0.51, 5.0, 42], "600 K": [0.037, 0.37, 3.7, 33], "900 K": [0.03, 0.3, 3.0, 28]}}, "fermi_level_below_the_valence_band_top_eV": {"300 K": [-0.15, -0.09, -0.03, 0.05], "600 K": [-0.36, -0.24, -0.12, 0.01], "900 K": [-0.59, -0.41, -0.23, -0.04]}, "conductivity_mass_in_electron_masses": {"300 K": [1.4, 1.4, 1.5, 1.7], "600 K": [2.0, 2.0, 2.0, 2.2], "900 K": [2.4, 2.4, 2.4, 2.6]}, "seebeck_mass_in_electron_masses": {"300 K": [4.9, 4.9, 4.9, 4.8], "600 K": [4.8, 4.8, 4.8, 4.8], "900 K": [4.4, 4.4, 4.4, 4.3]}, "highest_power_factor_over_relaxation_time_1e10_W_per_m_K2_s": {"300 K": 28, "600 K": 51, "900 K": 59}, "doping_at_that_power_factor_per_cm3": {"300 K": 6e+20, "600 K": 1e+21, "900 K": 1e+21}, "seebeck_coefficient_at_that_power_factor_microvolt_per_K": {"300 K": 164, "600 K": 199, "900 K": 234}, "gap_of_these_bands_eV": 3.48}, "structure": {"cell": {"a": 5.78, "b": 14.2, "c": 4.263}, "sites": [["Bi", "4g", 0.237, 0.0923, 0], ["Sb", "4g", 0.1883, 0.3554, 0], ["O", "4g", 0.0896, 0.2257, 0], ["O", "4g", 0.1383, 0.5984, 0], ["O", "4g", 0.4032, 0.8751, 0]], "relaxed_in": "r²SCAN+rVV10", "starting_structure": "a guess, made by putting other elements into another crystal's structure, and relaxing or resizing it with learned potentials"}, "ground_state": {"method": "r²SCAN+rVV10", "program": "dft", "energy_above_hull_meV_per_atom": 89, "magnetic_order": "none"}, "notes_on_the_results": {"notes": ["The bands are r²SCAN's, corrected by a fit to HSE06's own levels at 37 k-points. Near the edges the fit misses a point that is left out of it by about 4 meV, on average.", "The bands have a gap of 3.48 eV, against a gap of 2.90 eV in r²SCAN with spin–orbit coupling.", "The sums count the calculated bands' states within 1.2 eV of the band edges, with BoltzTraP2's limit on the Fermi function's argument (fd._FD_XMAX) set to 60. For the second set, our script finds the mean squared velocity at each energy in bins of 0.005 meV, on up to eight randomly shifted k-meshes.", "BoltzTraP2 interpolated the bands from 1,602 k-points that symmetry leaves distinct, and misses further points near the edges by about 1 meV. The crystal's lattice planes lie up to 14.2 Å apart, so each k-point near a band edge was put on a line of 16 across the zone, at right angles to those planes. As a check, the sums were repeated with lines of half as many, and with a Fourier series that is smoother from one line to the next, each time with other random shifts. That changes the given tables of Seebeck coefficients and conductivities by 4% or less, with a coefficient's size taken as at least 86 μV/K and at most 500. The values along an axis are null wherever it conducts under 2% as well as the best, since the fit's errors of a few meV can exceed the bands' own dispersion along it.", "The values without an axis are for grains of all orientations side by side. It can conduct under 5% as well along b as it does at best, so the coefficient there is of little use.", "The highest power factor is sought among the dopings of 10¹⁷ to 10²¹ per cm³ that give the coefficient the carriers' own sign, and leave the Fermi level within 0.5 eV of the gap. At 600 and 900 K it is still rising at one of those limits.", "The remaining notes are on the crystal's structure and ground state.", "The crystal's relaxation began in space group P2_1/c with 20 atoms in the primitive cell, and ended within 0.03 Å of the higher symmetry of space group Pnnm.", "Learned potentials relaxed some other structures of this formula and put them higher, and DFT didn't calculate them, so one may still be lower."]}, "run_times": {"this_property": ["r²SCAN single point (20 atoms, 24 k-points): 15 s on 4 vCPUs (AMD EPYC).", "r²SCAN single point (20 atoms, 112 k-points): 13 s on 16 vCPUs (AMD EPYC).", "r²SCAN single point with band energies, 3 runs (20 atoms, 24 k-points): from 12 s (bands at 35 k-points) to 15 s (bands at 80 k-points) on 16 vCPUs (AMD EPYC), summing to 39 s.", "r²SCAN+SOC single point with band energies, 11 runs (20 atoms, 24 k-points): from 24 s (bands at 7 k-points) to 2.0 min (bands at 65 k-points) on 16 vCPUs (Intel Xeon), summing to 14 min.", "Gaussian-process model of a hybrid's correction to the bands, 3 runs: 4 to 6 s each on 4 vCPUs (AMD EPYC), summing to 15 s.", "HSE06+SOC single point with band energies, 3 runs (20 atoms, 12 k-points, light settings): from 2.6 min to 3.1 min (both of those: bands at 9 k-points) on 32 vCPUs (Intel Xeon), summing to 8.8 min.", "r²SCAN+SOC single point with band energies, 15 runs (20 atoms, 24 k-points): from 60 s to 4.5 min (both of those: bands at 74 k-points) on 16 vCPUs (Intel Xeon), summing to 34 min.", "BoltzTraP2, band interpolation and Boltzmann transport, 3 runs (20 atoms, 14 bands): from 16 s (849 irreducible k-points) to 51 s (1,602 irreducible k-points) on 4 vCPUs (Intel Xeon), summing to 1.9 min.", "Together these used 18 vCPU-hours."]}}